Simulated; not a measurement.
{"formula": "Ag2HgGeTe2S2", "space_group": "C2", "property": "surface energy and band edges", "of": {"face": "(0 0 1)", "termination": "half a plane of Hg, with Te at 0.85 Å beneath it as cut"}, "method": {"name": "r²SCAN+rVV10 on a slab", "program": "dft"}, "notes": ["The cut leaves half of one plane on each side, and a face that ends in a whole plane can have very different values.", "The cut breaks 5.1 Ag–Te (2.79 Å), 2.5 Hg–S (2.69 Å) and 2.5 Hg–Te (2.78 Å) bonds per nm², for the two new faces together.", "The slab is bare and stoichiometric. A learned potential (PET-OMat) chose its cut and starting positions, from which r²SCAN+rVV10 relaxed it.", "The values leave out spin–orbit coupling.", "The remaining notes are on the crystal's structure and ground state.", "r²SCAN+rVV10 puts Cu's and Ag's filled d levels too high, so such a compound's gap is typically 0.6 to 1.1 eV too narrow, and can close.", "With spin–orbit coupling a gap in r²SCAN+rVV10 is usually too narrow, so it needn't be nearer the real one than the gap without."], "caution": "Some of these results are doubtful; see the notes after them.", "structure": {"cell": {"a": 13.286, "b": 5.929, "c": 5.912, "beta": 114.69}, "sites": [["Ag", "4c", 0.245, 0, 0.3191], ["Hg", "2a", 0, 0.4226, 0], ["Ge", "2b", 0, 0.9197, 0.5], ["Te", "4c", 0.139, 0.1829, 0.8427], ["S", "4c", 0.1063, 0.7268, 0.3582]], "relaxed_in": "r²SCAN+rVV10", "starting_structure": "a calculated one from the Open Quantum Materials Database", "slab": {"atoms": 48, "thickness_A": 16.1, "surface_cell": {"a": 5.93, "b": 13.29, "gamma": 90.0}}}, "values": {"surface_energy_J_per_m2": null, "ionisation_energy_eV": null, "electron_affinity_eV": null}, "ground_state": {"method": "r²SCAN+rVV10", "program": "dft", "energy_above_hull_meV_per_atom": 47, "magnetic_order": "none"}, "notes_on_the_results": {"notes": ["More than 3.5 Å below the face, neighbouring atoms move 0.8 Å against each other as the slab relaxes, so it may no longer be a piece of this crystal. So its figures are unreliable, and none is given as a value."], "on_the_method": {"known_error": "None applies, since it gives no value."}}, "run_times": {"this_property": ["The learned potential PET-OMat, first guess at the structure, which DFT may not use (8 atoms): 10 s on 4 vCPUs (AMD EPYC).", "The learned potential PET-OMat, screening and relaxations of candidate slabs, 3 runs (at most 128 atoms): from 72 s (1 face) to 7.3 min (14 faces) on 16 vCPUs, summing to 10 min.", "r²SCAN+rVV10 relaxation in a fixed cell, 6 runs (cell with vacuum): from 35 s (24 atoms, 16 k-points, 7 steps) to 2.8 min (64 atoms, 8 k-points, 10 steps) on 16 vCPUs (AMD EPYC), summing to 9.7 min.", "r²SCAN+rVV10 single point, 20 runs: from 18 s (24 atoms, 25 k-points, cell with vacuum) to 4.8 min (64 atoms, 50 k-points, cell with vacuum) on 16 vCPUs (AMD EPYC), summing to 29 min.", "r²SCAN+rVV10 single point, 2 runs: 24 s (8 atoms, 150 k-points) and 29 s (24 atoms, 9 k-points, cell with vacuum) on 4 vCPUs (AMD EPYC).", "r²SCAN+rVV10 single point with band energies, 2 runs (cell with vacuum): 57 s (32 atoms, 25 k-points, bands at 28 k-points) and 3.0 min (64 atoms, 12 k-points, bands at 17 k-points) on 16 vCPUs (AMD EPYC).", "r²SCAN+rVV10 single point with band energies, 2 runs (8 atoms, bands at 1 k-point): 13 s (75 k-points) and 16 s (5×5×5 k-mesh) on 4 vCPUs (AMD EPYC).", "HSE06 single point with band energies (8 atoms, 75 k-points, bands at 3 k-points): 46 s on 16 vCPUs (Intel Xeon).", "HSE06 single point (8 atoms, 75 k-points): 53 s on 16 vCPUs (AMD EPYC).", "HSE06 single point, 2 runs (cell with vacuum): 61 s (24 atoms, 9 k-points) and 5.0 min (48 atoms, 6 k-points) on 16 vCPUs (AMD EPYC).", "Together these used 16 vCPU-hours.", "These runs were for 5 cuts of its faces together."]}}